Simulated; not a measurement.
{"film": "amorphous In–Ga–Zn oxide (In:Ga:Zn = 2:3:1)", "defect": "one F in place of an O", "series": "F atoms in place of O in amorphous In–Ga–Zn oxide (In:Ga:Zn = 2:3:1), from site to site", "method": "Plane-wave PAW DFT in our DFT code, at the one k-point (¼, ¼, ¼) and at the film's own fixed lattice. r²SCAN found the structures, with the middle of a smooth cutoff at 330 eV in the searches and then at 540 eV. HSE06, DD-PBE0 and HISS are single points at those structures, at 510 eV. DD-PBE0 has 1/ε∞ = 0.282 of exact exchange, by the film's calculated ε∞, and HISS is a double range-separated hybrid. An even number of electrons was relaxed without spin, and then tested for a lower magnetic state in r²SCAN, but not in the hybrids. \"HSE06, relaxed\" is no single point, but has each structure converged again in HSE06. At each charge DFT relaxed starting structures about the site. Where a first round of those gave a form of the wanted sort, with an even number of electrons, a learned potential proposed more. The lowest form of that sort was taken, which needn't be the lowest in the cell. Where hops were searched, it then settled, step by step, into any lower minimum that it reaches with its charge kept, either over less than 0.2 eV or, if that minimum is no hop away, by a way no higher than its lowest hop. The film wasn't annealed about it. At +1 it's the ion F⁻ at the chosen O's site, or within 2.5 Å of it. At −1, r²SCAN searched for a form that traps two further electrons on metals, of which one lies within 4.2 Å of that site or of the ion. Where there is none, or the level (+1/−1) lies over the conduction edge, it's a shallow donor as far as this search shows, and any such trap is at most metastable. Its starts had the ion at or beside its site, so that form and level are for an ion that has had no time to diffuse away. Parting into a neutral vacancy and a distant ion is often lower, and is estimated apart, where both were calculated. That adds the vacancy's formation energy to that of the added ion that is its cell's lowest in r²SCAN, with no interaction or barrier. Charge 0 wasn't searched, since all three traps of one electron that we tested gave it to the band in a larger cell. A formation energy has the Fermi level at the same method's conduction edge, counts F from ½F₂ and O from ½O₂ at rest, and has Kumagai and Oba's correction for a charge's images. A level (q/q′) is the Fermi level at which those charges' lowest forms tie. Unless they say otherwise, levels are counted from the same method's conduction edge in the perfect cell, with its atoms at rest, so a positive one is in the band. The valence edge is that cell's highest filled level, and a level under it means that the holes would rather be in the band. Two charges' forms may lie at different places, and what is calculated from both then includes the energy of that move. The edges are from a 2×2×2 mesh through Γ. Electrons that spread over more than a quarter of the atoms are the band's, and give no value. Atoms' charges and spins, lengths and harmonic wavenumbers are r²SCAN's, the last with all but the defect's own atoms held. A free energy adds the ideal gases, those atoms' modes and an O₂'s spin states, less the chosen O's three modes for each O of the film that those atoms include or replace, and no other change in the film's vibrations or edges. To see whether the glass itself had relaxed, each of r²SCAN's forms was undone and relaxed, which can miss a gain. A form one hop away wasn't, and may include one. It's the end of a hop that was recorded, and others may end lower. In, Ga and Zn count as bonded to O, F or N within 2.65, 2.35 and 2.5 Å, and to Cl within 0.35 more. Two anions are bonded within 2.1 Å, or 2.3 with Cl. A metal's count of O leaves out an added O₂. Its bond to O is broken or made if it passes that length by 0.15 Å on both sides. Coordinates are in Å from the middle of the defect's anions, or from the O that has most of a lone hole, as are a form's distances to the chosen site and to other forms. The film's change leaves out any atom that is added or taken out, with its bonds.", "film's_making": "The film is modelled by 8 cubic, periodic and stoichiometric cells of 174 atoms, with no surface and no hydrogen of their own. A learned potential cooled each from a melt, at 10 K/ps from 1,900 to 700 K, at no pressure. r²SCAN relaxed the cells to zero pressure, though a cube keeps a shear stress of about 1 GPa, and aged them: it put a vacancy (neutral, and +2) or a proton at each O, or a hydride beside each metal atom, relaxed, undid that and relaxed again, and kept any form that was over 0.04 eV lower with no O–O or metal–metal bond. A wider search can still find lower ones. A sputtered or ALD film isn't made so, and its structure may differ.", "known_errors": "At 30 sites of ten such defects in three compositions, r²SCAN's search was repeated with up to twice the starts and other random shakes. Of their 55 forms, 51 kept their energy within 0.05 eV. The other four differed by 0.3 to 0.5 eV (20 to 35% of r²SCAN's mean gap), two each way, so a search can miss a lower form. The two that fell were among the five traps beside F or Cl, so the level (+1/−1) may well be too high, there by 0.15 eV. In cells four times as large, relaxed again in r²SCAN at the lower cutoff and with no new search, 55 formation energies moved by 0.13 eV, and 39 levels by 0.12 (root mean squares; both about 9% of that gap). Those of charged added O, of two holes and of two trapped electrons moved by up to 0.5. At the same structures, 16 r²SCAN levels differed in VASP by 0.04 eV, and 47 formation energies by 0.08 (root mean squares; 3 and 6% of that gap). From each method's conduction edge, 27 two-electron levels of added O, and of N, F or Cl in an O's place, lay on average 0.60 eV higher in r²SCAN than in the RPA with G₀W₀'s edge, and 0.42 higher in HSE06 (20 and 14% of G₀W₀'s gap). DD-PBE0's and HISS's differed from the RPA's by 2 and 4% of it (root mean squares).", "lab_check": "No energy or level of this defect in an amorphous film was compared with a measurement, so those and their trends with composition are unchecked. In crystals, the enthalpies of making ZnF₂ and GaF₃ from their metals' oxides and F₂, with O₂ given off, were compared with measured ones, at 298 K and with r²SCAN's harmonic modes. HSE06's were 2.5% off (0.05 eV for each F; a root mean square), within our bar of 0.2 eV, r²SCAN's and DD-PBE0's 3%, and HISS's 6%. In crystalline In₂O₃ and ZnO, r²SCAN's search found no form that traps further electrons. That agrees with measured films of In₂O₃ and (Mg,Zn)O, in which F is a shallow donor, though most of their F gives no carrier. HSE06's gap of amorphous InGaZnO₄ is 21% under measured ones, and DD-PBE0's and HISS's are 8 to 9% over.", "cell": {"atoms": "In24 Ga36 Zn12 O102", "side_Å": 13.03, "film's_density_g/cm³": 5.81}, "site": "cell 1, site 162 (InGa2), an O that was chosen at random, apart from its cell's others, though its defect then led to a lower form of the cell", "that_O_in_the_perfect_film": {"its_metals_(and_how_many_O_each_has)": "Ga at 1.87 Å (4 O), Ga at 1.93 Å (5 O), In at 2.18 Å (6 O)", "Bader_charge_e": -1.35, "electron's_potential_energy_over_the_mean_at_O_eV": 0.14, "atoms_within_3.5_Å_of_it_xyz": "O 0.00 0.00 0.00; Ga -1.48 -0.47 -1.05; Ga 0.26 1.83 0.55; In 1.05 -1.87 -0.40; Ga -1.91 0.07 1.87; O -0.72 1.46 2.13; O -0.95 -2.23 -1.15; O 0.07 2.41 -1.30; O -2.75 -0.13 0.24; Ga 0.51 0.99 -2.62; O 1.33 -0.88 -2.45; O -1.33 0.46 -2.62; O 2.06 2.16 0.48; O 2.92 -1.03 -0.19; O 1.97 -0.85 2.43; O -1.23 -1.48 2.70"}, "cell's_gap_eV": {"r²SCAN": 1.43, "HSE06": 2.58, "DD-PBE0": 3.6, "HISS": 3.5, "HSE06, relaxed": 2.62}, "calculated_static_permittivity_in_the_correction": 12.9, "charges": [{"charge": "+1", "starting_structures": "35", "it_is": "a fluoride ion", "its_anions": [{"atom": "F", "its_metals_(and_how_many_O_each_has)": "Ga at 2.06 Å (4 O), In at 2.18 Å (5 O)", "Bader_charge_e": -0.81}], "from_the_chosen_site_Å": 0.11, "film's_change": {"furthest_move": "O by 1.06 Å", "move_over_0.5_Å": "1 O and 1 Ga", "bonds_made": "1 Ga–O"}, "atoms_within_3.5_Å_xyz": "F 0.00 0.00 0.00; Ga 0.21 1.97 0.56; In 0.86 -1.93 -0.56; O -0.83 1.41 1.98; Ga -1.99 0.00 1.68; O 0.06 2.39 -1.29; O -1.15 -2.17 -1.27; Ga -2.21 -0.68 -1.65; Ga 0.48 0.98 -2.63; O -2.85 -0.14 0.03; O 2.73 -1.06 -0.23; O 1.24 -0.94 -2.51; O 2.02 2.13 0.47; O -1.32 0.61 -2.64; O 1.84 -0.89 2.41; O -1.34 -1.56 2.43", "its_own_atoms'_wavenumbers_cm⁻¹": [382, 221, 195], "formation_energy_eV": {"r²SCAN": -1.12, "HSE06": -0.85, "DD-PBE0": -0.42, "HISS": -0.44, "HSE06, relaxed": -0.81}, "of_which_the_images'_correction_in_r²SCAN_eV": 0.09, "to_add_for_a_free_energy_eV": {"against": "1 bar of F₂ and 0.2 bar of O₂"}}, {"charge": "−1", "starting_structures": "50, of which 39 shared their charge with a band, or had no bond to hold it", "it_is": "a fluoride ion, with two electrons trapped near it", "its_anions": [{"atom": "F", "its_metals_(and_how_many_O_each_has)": "Ga at 2.05 Å (3 O), In at 2.27 Å (5 O), In at 2.35 Å (5 O)", "Bader_charge_e": -0.81}], "trapped_electrons": {"of_the_highest_filled_level": "Ga with 3 O has 18% (and gains 0.58 e), Ga with 3 O has 18% (and gains 0.56 e)", "closest_of_those_metals": "Ga–Ga at 2.48 Å, against 3.30 in the perfect film"}, "from_the_chosen_site_Å": 1.55, "film's_change": {"furthest_move": "Ga by 1.28 Å", "move_over_0.5_Å": "2 Ga and 5 O", "bonds_broken": "2 Ga–O and 2 Zn–O", "bonds_made": "1 Ga–O"}, "atoms_within_3.5_Å_xyz": "F 0.00 0.00 0.00; Ga -0.31 1.81 -0.91; In 0.55 -1.39 -1.71; In 0.26 -1.65 1.66; O 2.07 -0.58 1.53; O 2.28 -0.30 -1.44; O -1.71 -1.03 1.88; O 0.49 -2.72 -0.11; O -1.38 2.44 0.54; Ga -1.84 0.36 -2.22; Ga 3.08 0.05 0.17; O 1.29 2.72 -0.82; O -1.45 -1.47 -2.35; O -3.23 0.47 -1.02; Zn 1.68 0.75 2.89", "its_own_atoms'_wavenumbers_cm⁻¹": [331, 265, 191], "trapped_electrons'_Kohn–Sham_level_from_the_conduction_edge_eV": {"r²SCAN": -0.66, "HSE06": -1.33, "DD-PBE0": -2.25, "HISS": -1.95, "HSE06, relaxed": -1.35}, "formation_energy_eV": {"r²SCAN": 1.71, "HSE06": 1.57, "DD-PBE0": 1.18, "HISS": 1.39, "HSE06, relaxed": 1.55}, "of_which_the_images'_correction_in_r²SCAN_eV": 0.1, "to_add_for_a_free_energy_eV": {"against": "1 bar of F₂ and 0.2 bar of O₂"}}], "between_the_charges'_forms_in_r²SCAN_Å": {"+1 and −1": 1.5}, "levels_from_the_conduction_edge_eV": {"(+1/−1)": {"r²SCAN": 1.42, "HSE06": 1.21, "DD-PBE0": 0.8, "HISS": 0.91, "HSE06, relaxed": 1.18}}, "stablest_of_these_charges_at_the_conduction_edge,_before_any_hop": {"r²SCAN": "+1", "HSE06": "+1", "DD-PBE0": "+1", "HISS": "+1", "HSE06, relaxed": "+1"}, "those_methods_agree_on_it": true, "notes": ["Adding this defect and undoing it lowered the cell by 0.06 eV in r²SCAN, so the search began again from the lower cell, in which the chosen O may have moved, and all values are counted from that.", "At charge −1, a lower form was kept from the search before that. Its film's change may include the difference between the two cells.", "In r²SCAN, HSE06, DD-PBE0, HISS and relaxed HSE06 it's a shallow donor here, unless the ion can leave its site behind, and this form at −1 is at most metastable."], "note_on_the_runs": "A run of rough relaxations has up to four, with the time of all and the steps of the longest.", "run_times": ["rough r²SCAN relaxations of a search, in our DFT code, 72 runs (174 atoms): 111 to 2,880 s each on 4 vCPUs (AMD EPYC, Intel Xeon).", "relaxations with a learned potential, and not DFT, 2 runs (174 atoms): 6 s each on one shared H100.", "r²SCAN relaxation and single point, in our DFT code, 4 runs (174 atoms): 184 to 430 s each on 8 vCPUs (AMD EPYC, Intel Xeon).", "single points in HSE06, DD-PBE0, HISS, with the search for lower states, in our DFT code, 3 runs (174 atoms): 39 to 67 s each on one H100.", "HSE06 relaxation and single point, in our DFT code, 3 runs (174 atoms): 24 to 33 s each on one H100.", "r²SCAN force constants by finite differences, in our DFT code, 3 runs (174 atoms): 159 to 274 s each on 8 vCPUs (AMD EPYC, AMD EPYC 9755).", "the molecule F₂ in each method, with its modes, in our DFT code (2 atoms): 118 s on 8 vCPUs (AMD EPYC).", "the molecule O₂ in each method, in our DFT code (2 atoms): 42 s on one H200.", "rough r²SCAN relaxations of a search, in our DFT code (174 atoms): 13 s on one H200.", "single points in r²SCAN, HSE06, DD-PBE0, HISS, with the search for lower states, in our DFT code (174 atoms): 131 s on one H100.", "single points in HSE06, with the search for lower states, in our DFT code (174 atoms): 45 s on one H100.", "r²SCAN relaxation and single point, in our DFT code (174 atoms): 17 s on one H200."]}